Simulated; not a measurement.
{"formula": "BaSr2Y2Cu2PtO10", "space_group": "Cm", "property": "relaxed structure and formation energy", "method": {"name": "r²SCAN", "program": "dft", "known_error": "On oxides and halides in our tests, it missed measured formation enthalpies by 0.07 eV per atom and volumes by 1% on average. Its competing phases and elements may have used one too. Put on one zero, their energies agreed within 0.13 meV per atom in nine of ten, but about one magnetic run in fifty ended in another state."}, "notes": ["A learned potential took the relaxation's first steps, and DFT finished it. No distortion of lower symmetry was looked for, except any that an order of spins or orbitals brings, so the crystal may be unstable against one.", "The values with spin–orbit coupling rest on a further run, with no atom moved and the spins started along c. All the others leave it out.", "The hull is built from a list of measured and predicted phases of these elements, in the same method. Most of those were relaxed by a learned potential and then loosely by DFT, which in a few left the potential's cell as it was.", "In our tests the cohesive energies of 22 transition metals missed by 0.4 eV per atom on average, and a compound carries its elements' errors in proportion.", "A label such as Sr1 counts that element's sites, in the structure's order.", "Our list of phases has no other structure of this formula, so none was compared.", "The relaxed crystal is itself among the listed phases, one from the Materials Project.", "r²SCAN binds monovalent Cu in oxides too weakly against divalent Cu and the metal, by about 0.1 eV for each Cu atom in our test against measurement. So it makes Cu₂O unstable against CuO and Cu, though the real one is stable.", "r²SCAN can choose the wrong magnetic order, or give one to a crystal that really has none."], "caution": "Some of these results are doubtful; see the notes after them.", "values": {"formation_energy_eV_per_atom": -2.421, "energy_above_hull_meV_per_atom": 14, "cohesive_energy_eV_per_atom": 5.52, "band_gap_eV": 1.43, "gap_is_direct": false, "least_direct_gap_eV": 1.62, "density_g_per_cm3": 6.52, "volume_Å3_per_atom": 13.76, "magnetic_order": "ferrimagnetic", "kind_of_order_is_decided_in_this_method": true, "net_moment_μB_per_formula_unit": 0.0, "formation_energy_with_spin_orbit_eV_per_atom": -2.425, "band_gap_with_spin_orbit_eV": 1.42, "dimensions_of_bonding": 3, "is_polar": true, "nearest_neighbours_Å": {"Cu–O": 1.91, "Pt–O": 1.99, "Y–O": 2.22, "Sr–O": 2.4, "Ba–O": 2.46}, "neighbours": {"Ba": "9 O (1 at 2.46 and 8 at 2.83 to 3.19 Å) [2 more O at 3.44 Å]", "Sr1": "8 O at 2.57 to 2.65 Å [SrO₈ cube]", "Sr2": "9 O (1 at 2.40, 6 at 2.78 to 2.85 and 2 at 3.21 Å) [2 more O at 3.43 Å]", "Y1 and Y2": "7 O at 2.22 to 2.50 Å", "Cu1 and Cu2": "5 O (4 at 1.91 to 2.05 and 1 at 2.49 to 2.50 Å) [distorted CuO₅ square pyramid]", "Pt": "6 O (1 at 1.99, 4 at 2.03 and 1 at 2.04 Å) [PtO₆ octahedron, angles 80 to 100°]", "O1": "1 Pt at 2.04 Å, 1 Y at 2.35 Å, 1 Sr at 2.40 Å, 1 Cu at 2.50 Å and 2 Ba at 2.86 Å", "O2": "1 Pt at 1.99 Å, 1 Y at 2.35 Å, 1 Ba at 2.46 Å, 1 Cu at 2.49 Å and 2 Sr at 2.85 Å", "O3 and O4": "1 Pt at 2.03 Å, 1 Cu at 2.03 to 2.05 Å (Pt–O–Cu 83 to 84°), 1 Y at 2.46 to 2.50 Å, 2 Sr at 2.64 to 2.84 Å and 1 Ba at 2.83 to 2.86 Å", "O5": "1 Cu at 1.92 Å, 2 Y at 2.22 and 2.30 Å, 1 Sr at 2.57 Å and 1 Ba at 3.19 Å", "O6": "1 Cu at 1.91 Å, 2 Y at 2.23 and 2.31 Å and 2 Sr at 2.59 and 3.21 Å"}, "shortest_distances_of_other_pairs_Å": {"Cu–Pt": 2.69, "Y–Cu": 2.99, "Y–Pt": 3.09, "Cu–Cu": 3.1, "Sr–Cu": 3.24, "Ba–Cu": 3.33, "Ba–Pt": 3.36, "Sr–Pt": 3.36, "Y–Y": 3.51, "Ba–Sr": 3.59, "Sr–Y": 3.67, "Ba–Y": 3.76, "Sr–Sr": 3.81}, "lowest_mixture_of_other_formulas": [{"formula": "Ba2SrY2Cu2PtO10", "space_group": "C2/m", "share_of_atoms": 0.5, "formation_energy_eV_per_atom": -2.429, "structure_is_from": "the Materials Project"}, {"formula": "Sr3CuPtO6", "space_group": "C2/c", "share_of_atoms": 0.306, "formation_energy_eV_per_atom": -2.094, "structure_is_from": "the Materials Project"}, {"formula": "Y2O3", "space_group": "Ia-3", "share_of_atoms": 0.139, "formation_energy_eV_per_atom": -3.871, "structure_is_from": "the Materials Project"}, {"formula": "CuO", "space_group": "C2/c", "share_of_atoms": 0.056, "formation_energy_eV_per_atom": -0.771, "structure_is_from": "the Materials Project"}], "energy_above_that_mixture_meV_per_atom": 14}, "structure": {"cell": {"a": 12.286, "b": 5.685, "c": 7.358, "beta": 105.44}, "sites": [["Ba", "2a", -0.0008, 0, -0.0003], ["Sr", "2a", 0.1498, 0, 0.5272], ["Sr", "2a", 0.2979, 0, 0.0523], ["Y", "2a", 0.4597, 0, 0.6546], ["Y", "2a", 0.8386, 0, 0.4002], ["Cu", "2a", 0.5635, 0, 0.3302], ["Cu", "2a", 0.7353, 0, 0.7245], ["Pt", "2a", 0.6481, 0, 0.0279], ["O", "2a", 0.4771, 0, 0.9811], ["O", "2a", 0.8152, 0, 0.0732], ["O", "4b", 0.1328, 0.2703, 0.8111], ["O", "4b", 0.1695, 0.2706, 0.2458], ["O", "4b", 0.3246, 0.2637, 0.6464], ["O", "4b", 0.474, 0.2358, 0.4069]], "relaxed_in": "r²SCAN", "before_relaxation": {"source": "a calculated one from the Materials Project", "space_group": "Cm", "cell": {"a": 12.419, "b": 5.736, "c": 7.463, "beta": 105.48}, "sites": [["Ba", "2a", 0, 0, 0], ["Sr", "2a", 0.1496, 0, 0.5278], ["Sr", "2a", 0.2993, 0, 0.0524], ["Y", "2a", 0.4602, 0, 0.6544], ["Y", "2a", 0.8375, 0, 0.4005], ["Cu", "2a", 0.5623, 0, 0.3296], ["Cu", "2a", 0.7357, 0, 0.7247], ["Pt", "2a", 0.6481, 0, 0.0279], ["O", "2a", 0.4766, 0, 0.9802], ["O", "2a", 0.8156, 0, 0.075], ["O", "4b", 0.132, 0.2695, 0.8109], ["O", "4b", 0.1699, 0.2697, 0.2457], ["O", "4b", 0.3248, 0.2629, 0.6458], ["O", "4b", 0.4733, 0.2365, 0.4081]]}}, "notes_on_the_results": {"notes": ["Through its 9 O, Ba shares faces with 1 Sr, 2 Y, 1 Cu and 2 Pt, edges with 4 Sr, 1 Y and 2 Cu, and corners with 2 Ba, 2 Sr, 3 Y, 2 Cu and 1 Pt. Through its 8 O, Sr1 shares edges with 2 Ba, 2 Sr, 6 Y and 4 Cu, and corners with 2 Ba, 2 Sr and 4 Pt. Through its 9 O, Sr2 shares faces with 1 Ba, 2 Y, 1 Cu and 2 Pt, edges with 2 Ba, 2 Sr, 1 Y and 2 Cu, and corners with 4 Sr, 3 Y, 2 Cu and 1 Pt. Through its 7 O, Y1 shares faces with 2 Ba and 1 Pt, edges with 4 Sr, 2 Y and 2 Cu, and corners with 3 Sr and 3 Cu. Through its 7 O, Y2 shares faces with 2 Sr and 1 Pt, edges with 1 Ba, 3 Sr, 2 Y and 2 Cu, and corners with 3 Ba and 3 Cu. Through its 5 O, Cu1 shares faces with 1 Sr and 1 Pt, edges with 2 Ba, 2 Sr and 2 Y, and corners with 2 Sr and 3 Y. Through its 5 O, Cu2 shares faces with 1 Ba and 1 Pt, edges with 4 Sr and 2 Y, and corners with 2 Ba and 3 Y. Through its 6 O, Pt shares faces with 2 Ba, 2 Sr, 2 Y and 2 Cu, and corners with 1 Ba and 5 Sr.", "The formation energy is relative to bcc Ba, fcc Sr (ferromagnetic in r²SCAN, unlike the real metal; the moments lower that metal by about 8 meV per Sr atom), hcp Y (ferromagnetic in r²SCAN, unlike the real metal; the moments lower that metal by about 40 meV per Y atom), fcc Cu, fcc Pt and O₂ molecules.", "Its opposed Cu moments are equal, as in an antiferromagnet, and it counts as ferrimagnetic only because no symmetry relates their sites.", "The band gap is indirect, from Γ to a point near k = (0, 0.58, 0). Both edges of the gap belong to the spin of the negative moments. The least direct gap within one spin lies at Γ. Here k is in the reciprocal axes of the conventional cell.", "Without a U, the gap in r²SCAN of a compound with moments on an open d shell can be several times too narrow."]}, "run_times": {"relaxation_and_ground_state": ["The learned potential PET-MAD, first guess at the structure, which DFT may not use (18 atoms): 15 s on 4 vCPUs (AMD EPYC).", "r²SCAN single point, 7 runs (18 atoms): from 16 s (36 k-points, light settings) to 39 s (48 k-points, spin-polarised) on 4 vCPUs (AMD EPYC), summing to 3.3 min.", "r²SCAN single point, 14 runs (spin-polarised): from 19 s (36 atoms, 18 k-points, light settings) to 2.1 min (36 atoms, 120 k-points) on 16 vCPUs (AMD EPYC), summing to 8.3 min.", "r²SCAN relaxation (18 atoms, 48 k-points, spin-polarised, 6 steps): 22 s on 16 vCPUs (AMD EPYC).", "r²SCAN single point with band energies, 3 runs (18 atoms, spin-polarised): from 16 s (30 k-points, bands at 14 k-points) to 53 s (240 k-points, bands at 94 k-points) on 16 vCPUs (AMD EPYC), summing to 1.9 min.", "r²SCAN+SOC single point with band energies (18 atoms, 30 k-points, bands at 14 k-points): 2.1 min on 16 vCPUs (AMD EPYC).", "Together these used 3.6 vCPU-hours."]}}